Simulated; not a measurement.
{"material": "amorphous Ta₄₁Si₂₈Hf₂₁Al₁₀ oxide", "family": "amorphous high-κ oxides", "design": {"base": "Ta", "second": "Al", "second_percent": 10, "third": "Si", "third_percent": 28, "fourth": "Hf", "fourth_percent": 21, "nitrogen": 0}, "nominal_atomic_percent": {"Al": 3.17, "Hf": 6.66, "O": 68.3, "Si": 8.87, "Ta": 13.0}, "method": "One cell of this glass, which learned potentials quenched from the melt and DFT then relaxed. One cell's values scatter about the glass's. Springs kept the hot anions from pairing. So fast a quench leaves more disorder than a real glass has, and the composition may really crystallise or unmix. VASP then calculated the cells in r²SCAN+rVV10 at one k-point, without spin. A cell counts as relaxed if no force is over 0.15 eV/Å. A learned potential proposes how the ions follow a strain or a field, and directions in which it slides are pinned. That can leave one cell's modulus a fifth too high. The moduli are Voigt's averages, an upper bound. Neighbours are counted within 1.32 times the cation's usual distance to its three nearest anions, and their means are over the cations. The mean bond length averages each kind of bond's median. The formation energy is from the elements' crystals and molecules, whose runs had their own cutoff and k-meshes, with no correction. The electrons' responses are plain r²SCAN's. The spectrum is of independent electrons on a finer mesh, with the empty bands raised by HSE06's shift. Tauc's line is fitted where α is 30,000 to 200,000 per cm, and no gap is given where it ends well below the cells' lowest transitions. The index is at 633 nm, from ε∞ in a finite field, with that spectrum's dispersion.", "check_against_measurements": {"summary": "Against measurements on dense films and bulk glasses of oxides and oxynitrides, this method's mean error, and its root-mean-square error in a change, were: density 1% low and 5% (45 cases); Young's modulus 18% low and 21% (29 cases); index 1% high and 3% (34 cases); dielectric constant κ 3% low and 37% (76 cases); Tauc gap 13% low and 23% (31 cases, and 1 with no value). Over amorphous materials of all sorts, they were 1% high and 2% for 50 bond lengths, and 1% high and 13% for 53 coordination numbers. No formation energy or thermal conductivity was compared.", "properties": {"density": {"bar": "met", "least_change_taken_as_resolved": "12%"}, "Young's modulus": {"bar": "missed, with an error in a change of 21% (23% among films), against a bar of 11% and 64% for predicting no change", "least_change_taken_as_resolved": "26%"}, "refractive index": {"bar": "missed, with an error in a change of 4.1% among films, against a bar of 3.5% and 19% for predicting no change", "least_change_taken_as_resolved": "7%"}, "dielectric constant κ": {"bar": "missed, with an error in a change of 37% (45% among films), against a bar of 15% and 90% for predicting no change", "least_change_taken_as_resolved": "57%"}, "Tauc gap": {"bar": "missed, with an error in a change of 23%, against a bar of 9% and 39% for predicting no change", "least_change_taken_as_resolved": "26%"}, "mean bond length": {"bar": "missed, with an error in a change of 2.7% among films, against a bar of 2% and 22% for predicting no change", "least_change_taken_as_resolved": "4%"}, "mean coordination number": {"bar": "missed, with an error in a change of 13% (15% among films), against a bar of 10% and 69% for predicting no change", "least_change_taken_as_resolved": "17%"}}}, "atoms_in_the_cell": {"Al": 3, "Hf": 7, "O": 69, "Si": 9, "Ta": 13}, "density_g_per_cm3": 6.435, "youngs_modulus_gpa": 111.902, "mean_coordination": 5.281, "mean_bond_length_angstrom": 1.92, "formation_energy_ev_per_atom": -3.158, "static_dielectric_constant": 12.276, "refractive_index": 1.929, "tauc_gap_ev": 4.723, "bulk_modulus_gpa": 81.59, "shear_modulus_gpa": 44.007, "electronic_dielectric_constant": 3.606, "hse06_gap_between_levels_at_gamma_ev": 4.781, "failures": [], "structure_from_the_learned_potential": {"cubic_cell_side_angstrom": 10.974, "positions_angstrom": {"Al": [[4.756, 5.498, 3.947], [10.201, 5.238, 8.398], [3.665, 4.797, 9.364]], "Hf": [[5.975, 7.445, 9.131], [6.772, 3.333, 3.086], [0.125, 1.258, 1.255], [3.636, 8.136, 6.43], [8.617, 9.384, 2.495], [7.1, 7.645, 5.081], [9.184, 7.35, 10.817]], "O": [[6.46, 6.994, 7.119], [7.999, 3.017, 5.292], [7.883, 0.371, 5.775], [10.163, 1.892, 5.78], [7.712, 8.018, 1.17], [0.435, 10.87, 10.812], [10.193, 2.879, 0.695], [0.177, 8.81, 6.175], [4.074, 3.717, 10.672], [7.428, 2.41, 1.38], [3.526, 9.323, 10.892], [1.604, 7.572, 0.713], [1.25, 8.812, 9.228], [0.133, 1.651, 3.21], [9.909, 5.884, 1.543], [1.383, 9.437, 2.644], [9.198, 0.31, 1.565], [7.925, 0.979, 10.218], [4.679, 0.752, 0.062], [7.97, 5.573, 4.953], [8.661, 8.097, 6.191], [5.246, 3.821, 4.403], [8.352, 1.936, 7.766], [4.68, 6.045, 5.738], [6.515, 4.337, 6.807], [2.459, 2.465, 4.08], [1.577, 4.332, 5.827], [6.103, 9.334, 9.858], [2.049, 1.915, 1.023], [4.673, 2.439, 2.364], [10.573, 6.427, 5.337], [0.617, 4.201, 8.335], [6.012, 2.313, 8.931], [10.408, 6.901, 7.924], [9.113, 4.577, 7.204], [10.221, 8.522, 1.437], [7.495, 5.595, 0.654], [8.63, 7.431, 3.492], [7.166, 9.527, 3.994], [0.526, 7.006, 3.19], [6.294, 1.472, 4.04], [10.051, 9.774, 3.873], [5.025, 5.532, 8.514], [5.46, 8.926, 5.688], [8.142, 3.548, 9.907], [2.994, 5.619, 3.76], [5.841, 6.918, 3.564], [5.657, 4.948, 2.279], [2.556, 6.037, 9.752], [9.711, 9.025, 9.842], [5.297, 8.571, 1.749], [2.304, 6.597, 6.604], [4.279, 2.399, 6.224], [3.167, 3.651, 8.122], [1.491, 2.174, 6.754], [1.238, 0.249, 5.263], [8.529, 4.3, 2.724], [5.549, 0.255, 7.034], [4.303, 0.198, 4.577], [9.845, 5.439, 10.154], [7.812, 7.124, 9.469], [0.128, 10.848, 8.251], [3.012, 0.885, 8.47], [5.138, 6.778, 10.903], [6.857, 10.715, 1.404], [10.934, 4.296, 3.953], [3.95, 8.026, 8.461], [2.307, 8.164, 4.759], [2.745, 9.841, 6.85]], "Si": [[7.638, 2.216, 9.185], [0.746, 8.105, 1.948], [1.737, 3.709, 7.346], [5.587, 5.617, 6.999], [0.049, 9.882, 9.614], [7.985, 4.446, 6.125], [7.837, 0.92, 0.866], [10.136, 7.57, 6.509], [8.619, 1.736, 6.176]], "Ta": [[1.64, 6.192, 4.906], [1.627, 0.273, 7.231], [6.159, 10.747, 5.122], [8.933, 4.318, 0.544], [0.601, 2.647, 4.692], [4.642, 1.617, 7.838], [9.658, 5.809, 3.453], [4.25, 2.088, 4.326], [6.163, 6.747, 1.535], [2.62, 7.877, 10.044], [3.816, 2.239, 0.738], [0.808, 9.557, 4.517], [5.271, 9.857, 0.418]]}}, "structure_relaxed_by_dft": {"cubic_cell_side_angstrom": 10.915, "positions_angstrom": {"Al": [[4.783, 5.433, 3.925], [10.233, 5.223, 8.347], [3.617, 4.79, 9.346]], "Hf": [[5.923, 7.427, 9.08], [6.835, 3.305, 3.16], [0.106, 1.297, 1.275], [3.613, 8.008, 6.274], [8.558, 9.354, 2.5], [7.121, 7.586, 5.076], [9.136, 7.311, 10.77]], "O": [[6.47, 6.922, 7.092], [7.994, 2.996, 5.248], [7.888, 0.326, 5.764], [10.125, 1.912, 5.855], [7.634, 8.021, 1.167], [0.407, 10.834, 10.801], [10.13, 2.865, 0.603], [0.24, 8.962, 6.269], [4.002, 3.83, 10.74], [7.404, 2.436, 1.397], [3.475, 9.191, 10.773], [1.373, 7.651, 0.439], [1.318, 9.154, 8.891], [0.015, 1.752, 3.223], [9.857, 5.877, 1.467], [1.419, 9.356, 2.579], [9.123, 0.329, 1.592], [7.851, 0.98, 10.175], [4.538, 0.756, 0.054], [7.951, 5.532, 4.923], [8.661, 8.105, 6.207], [5.283, 3.777, 4.442], [8.206, 1.969, 7.73], [4.694, 5.977, 5.708], [6.546, 4.283, 6.833], [2.461, 2.403, 4.049], [1.604, 4.17, 5.894], [6.039, 9.32, 9.805], [2.018, 1.955, 1.127], [4.685, 2.42, 2.381], [10.584, 6.599, 5.258], [0.632, 4.088, 8.38], [5.863, 2.258, 8.947], [10.498, 6.886, 7.878], [9.166, 4.584, 7.132], [10.112, 8.507, 1.442], [7.463, 5.601, 0.679], [8.594, 7.379, 3.461], [7.154, 9.454, 3.997], [0.574, 6.878, 3.013], [6.308, 1.45, 4.057], [10.059, 9.646, 3.862], [4.961, 5.498, 8.461], [5.464, 8.833, 5.674], [7.976, 3.567, 9.854], [3.024, 5.496, 3.723], [5.805, 6.907, 3.566], [5.709, 4.906, 2.322], [2.499, 6.076, 9.566], [9.725, 8.941, 9.767], [5.193, 8.536, 1.755], [2.298, 6.453, 6.521], [4.222, 2.339, 6.224], [3.165, 3.474, 8.215], [1.508, 1.999, 6.799], [1.184, 0.31, 5.171], [8.602, 4.259, 2.71], [5.501, 0.224, 7.021], [4.316, 0.16, 4.51], [9.767, 5.407, 10.057], [7.755, 7.121, 9.419], [10.796, 0.091, 8.234], [2.914, 0.641, 8.421], [5.12, 6.709, 10.832], [6.76, 10.688, 1.409], [0.122, 4.402, 4.044], [3.907, 8.036, 8.315], [2.23, 7.997, 4.671], [2.758, 9.758, 6.536]], "Si": [[7.496, 2.212, 9.152], [0.718, 8.069, 1.848], [1.736, 3.521, 7.41], [5.591, 5.549, 6.977], [10.896, 9.975, 9.521], [7.996, 4.418, 6.108], [7.768, 0.934, 0.88], [10.167, 7.648, 6.51], [8.573, 1.708, 6.179]], "Ta": [[1.606, 5.979, 4.838], [1.49, 0.047, 7.203], [6.138, 10.656, 5.15], [8.858, 4.292, 0.508], [0.654, 2.565, 4.753], [4.497, 1.526, 7.855], [9.678, 5.805, 3.388], [4.269, 2.059, 4.327], [6.119, 6.736, 1.538], [2.507, 7.935, 9.781], [3.772, 2.291, 0.782], [0.885, 9.498, 4.469], [5.193, 9.829, 0.422]]}}, "run_times": ["melt and quench on the learned potential PET-MAD-S 1.6 (with VASP's single points, to correct its pressure), 6 runs (98 to 104 atoms): 6,604 to 12,057 s each on 4 vCPUs (AMD EPYC).", "r²SCAN+rVV10 relaxation in VASP, 6 runs (98 to 104 atoms): 623 to 3,307 s each on 16 vCPUs (AMD EPYC).", "r²SCAN response to a field in VASP, 4 runs (98 to 101 atoms): 1,884 to 3,400 s each on 16 vCPUs (AMD EPYC).", "r²SCAN+rVV10 force constants in VASP, 4 runs (98 to 101 atoms): 447 to 1,230 s each on 16 vCPUs (AMD EPYC, Intel Xeon).", "r²SCAN+rVV10 elastic constants in VASP, 6 runs (98 to 104 atoms): 882 to 2,018 s each on 16 vCPUs (AMD EPYC).", "HSE06 levels in VASP, 4 runs (98 to 101 atoms): 191 to 257 s each on 16 vCPUs (AMD EPYC, Intel Xeon).", "r²SCAN optical spectrum in VASP, 4 runs (98 to 101 atoms): 577 to 1,059 s each on 16 vCPUs (AMD EPYC)."]}